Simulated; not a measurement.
{"formula": "CsRbCoI4", "space_group": "P2_1/m", "property": "relaxed structure and formation energy", "method": {"name": "r²SCAN+U+rVV10 (U = 2.3 eV on Co)", "program": "our DFT code", "known_error": "On oxides and halides with a U in our tests, it missed measured formation enthalpies by 0.03 eV per atom and volumes by 2% on average. Its competing phases and elements may have used any of our builds. Put on one zero, their energies agreed within 0.13 meV per atom in nine of ten, but about one magnetic run in fifty ended in another state."}, "notes": ["A learned potential took the relaxation's first steps, and DFT finished it. No distortion of lower symmetry was looked for, except any that an order of spins or orbitals brings, so the crystal may be unstable against one.", "The values with spin–orbit coupling rest on a further run, with no atom moved and the spins started along c. All the others leave it out. In our tests on six compounds, our DFT code and VASP differed by 0.01 eV per atom on average in the coupling's effect on the formation energy.", "The hull is built from a list of measured and predicted phases of these elements, in the same method. Most of those were relaxed by a learned potential and then loosely by DFT, which in a few left the potential's cell as it was.", "The energies of the metals with a U, and of O₂, F₂ and Cl₂, each have a shift that is fitted to measured formation enthalpies.", "A label such as I1 counts that element's sites, in the structure's order.", "The formation energy is relative to bcc Cs, bcc Rb, Co's fitted energy and solid I₂.", "Our list of phases has no other structure of this formula, so none was compared.", "Its gap is called direct or indirect in the zone of the magnetic cell, which is twice as large as the crystal's primitive cell and folds its bands.", "In our tests on five chlorides and bromides, the gap in r²SCAN with a U was up to 1.5 eV too narrow.", "With spin–orbit coupling a gap in r²SCAN+U+rVV10 is usually too narrow, so it needn't be nearer the real one than the gap without.", "r²SCAN+U+rVV10 can choose the wrong magnetic order, or give one to a crystal that really has none."], "caution": "Some of these results are doubtful; see the notes after them.", "structure": {"cell": {"a": 7.403, "b": 8.094, "c": 10.864, "beta": 111.21}, "sites": [["Cs", "2e", 0.1846, 0.25, 0.4071], ["Rb", "2e", 0.3046, 0.25, 0.9659], ["Co", "2e", 0.6796, 0.25, 0.7851], ["I", "2e", 0.8604, 0.25, 0.0422], ["I", "2e", 0.9046, 0.25, 0.649], ["I", "4f", 0.4564, -0.0082, 0.725]], "relaxed_in": "r²SCAN+U+rVV10 (U = 2.3 eV on Co)", "before_relaxation": {"source": "a calculated one from the Alexandria database", "space_group": "P2_1/m", "cell": {"a": 7.854, "b": 8.306, "c": 10.898, "beta": 109.63}, "sites": [["Cs", "2e", 0.1998, 0.25, 0.4142], ["Rb", "2e", 0.2936, 0.25, 0.9616], ["Co", "2e", 0.6899, 0.25, 0.7906], ["I", "2e", 0.8579, 0.25, 0.0398], ["I", "2e", 0.9026, 0.25, 0.6536], ["I", "4f", 0.4811, 0.0008, 0.7335]]}}, "values": {"formation_energy_eV_per_atom": -1.162, "energy_above_hull_meV_per_atom": 0, "band_gap_eV": 2.59, "gap_is_direct": false, "least_direct_gap_eV": 2.61, "density_g_per_cm3": 4.29, "volume_Å3_per_atom": 43.35, "magnetic_order": "antiferromagnetic", "kind_of_order_is_decided_in_this_method": true, "net_moment_μB_per_formula_unit": 0.0, "formation_energy_with_spin_orbit_eV_per_atom": -1.147, "band_gap_with_spin_orbit_eV": 2.41, "dimensions_of_bonding": 3, "is_polar": false, "nearest_neighbours_Å": {"Co–I": 2.6, "Rb–I": 3.64, "Cs–I": 3.82}, "neighbours": {"Cs": "8 I at 3.82 to 4.11 Å [2 more I at 4.85 Å]", "Rb": "9 I at 3.64 to 4.22 Å and 1 Co at 3.94 Å", "Co": "4 I (3 at 2.60 and 1 at 2.63 Å) [CoI₄ tetrahedron, angles 107 to 115°]", "I1": "1 Co at 2.63 Å, 4 Rb (1 at 3.67, 1 at 3.89 and 2 at 4.22 Å) and 1 Cs at 3.82 Å", "I2": "1 Co at 2.60 Å, 1 Rb at 3.64 Å and 3 Cs (1 at 3.89 and 2 at 4.11 Å)", "I3": "1 Co at 2.60 Å, 2 Rb at 3.73 and 3.82 Å and 2 Cs at 3.91 and 3.96 Å"}, "lowest_mixture_of_other_formulas": [{"formula": "Cs2CoI4", "space_group": "P2_1/m", "share_of_atoms": 0.5, "formation_energy_eV_per_atom": -1.188, "structure_is_by_analogy": true}, {"formula": "Rb2CoI4", "space_group": "P2_1/m", "share_of_atoms": 0.5, "formation_energy_eV_per_atom": -1.127, "structure_is_from": "the Materials Project"}], "energy_above_that_mixture_meV_per_atom": -4}, "notes_on_the_results": {"notes": ["Occupations of the d shells' natural orbitals, out of 1 for each spin, with U = 2.3 eV on Co: Co, majority 1.00 × 5 and minority 0.99 × 2, 0.15, 0.14, 0.12.", "The electrons with a U may settle in several states, and this is the lowest that a search found in this cell.", "Its band edges weren't searched for again with spin–orbit coupling, so its gap with that may be too wide."]}, "run_times": {"relaxation_and_ground_state": ["The learned potential PET-OMat, first guess at the structure, which DFT may not use (14 atoms): 9 s on 4 vCPUs (Intel Xeon).", "Our DFT code, r²SCAN+U+rVV10 single point, 13 runs (spin-polarised): from 12 s (28 atoms, 9 k-points, light settings) to 28 s (14 atoms, 24 k-points) on 16 vCPUs (Intel Xeon), summing to 3.6 min.", "Our DFT code, r²SCAN+U+rVV10 single point, 8 runs (14 atoms, light settings): from 14 s (12 k-points) to 39 s (12 k-points, spin-polarised) on 4 vCPUs (Intel Xeon), summing to 3.3 min.", "Our DFT code, r²SCAN+U+rVV10 search for the lowest filling of the orbitals (14 atoms, 6 k-points, spin-polarised, light settings): 4.7 min on 4 vCPUs (Intel Xeon).", "Our DFT code, r²SCAN+U+rVV10 search for the lowest filling of the orbitals (28 atoms, 3 k-points, spin-polarised, light settings): 44 s on 16 vCPUs (Intel Xeon).", "Our DFT code, r²SCAN+U+rVV10 relaxation, 5 runs (spin-polarised): from 22 s (14 atoms, 3×3×3 k-mesh, 2 steps) to 88 s (28 atoms, 36 k-points, 2 steps) on 16 vCPUs (Intel Xeon), summing to 4.4 min.", "Our DFT code, r²SCAN+U+rVV10 single point with band energies, 4 runs (28 atoms, spin-polarised): from 39 s (9 k-points, bands at 11 k-points) to 3.4 min (36 k-points, bands at 53 k-points) on 16 vCPUs (Intel Xeon), summing to 8.7 min.", "Our DFT code, r²SCAN+U+rVV10+SOC single point with band energies (28 atoms, 9 k-points, bands at 11 k-points): 3.2 min on 16 vCPUs (Intel Xeon).", "Together these used 6.0 vCPU-hours."]}}